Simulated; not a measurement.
{"formula": "La2Ni2Ga", "space_group": "C2/c", "property": "plasma frequency and Fermi velocity", "method": {"name": "r²SCAN", "program": "The DFT code and BoltzTraP2 26.3.1", "known_error": "In our tests on 28 metals, its plasma frequencies missed the measured ones by 13% in the median and were mostly too high, most of all in the magnets Fe and FeSn, at 1.7 and 2.6 times the measured."}, "notes": ["BoltzTraP2 interpolated the bands from 774 irreducible k-points. The sums over the Fermi surface are at 300 K, without spin–orbit coupling. The plasma frequency is Drude's, unscreened. All electrons are taken to have one mean free path λ, which isn't calculated. Correlations that make electrons heavier are left out."], "structure": {"cell": {"a": 9.517, "b": 5.558, "c": 8.008, "beta": 105.09}, "sites": [["La", "8f", 0.1464, 0.1578, 0.1476], ["Ni", "8f", 0.1328, 0.3656, 0.5021], ["Ga", "4e", 0, 0.6442, 0.25]], "relaxed_in": "r²SCAN", "starting_structure": "a calculated one from the Alexandria database"}, "values": {"plasma_frequency_eV": 2.63, "rms_fermi_velocity_1e5_m_per_s": 2.78, "resistivity_times_mean_free_path_1e-16_ohm_m2": 21.2, "lowest_plasma_frequency_eV": 2.54, "highest_plasma_frequency_eV": 2.76, "resistivity_times_mean_free_path_along_best_axis_1e-16_ohm_m2": 19.1, "resistivity_times_mean_free_path_along_worst_axis_1e-16_ohm_m2": 22.9}, "ground_state": {"method": "r²SCAN", "program": "dft", "energy_above_hull_meV_per_atom": 13, "magnetic_order": "none"}, "notes_on_the_results": {"notes": ["The plasma frequency is 2.76 eV at 9° from [10−1], 2.58 at 2° from [101] and 2.54 along b, with a root mean square of 2.63. On their own k-mesh, these sums have 0.70 states per eV and atom at the Fermi level.", "The resistivity times λ is 19.1 × 10⁻¹⁶ Ω m² at 14° from [10−1], 22.0 at 20° from the normal to the ab plane and 22.9 along b, with a harmonic mean of 21.2."]}, "run_times": {"this_property": ["r²SCAN single point with band energies, 5 runs (10 atoms, 240 k-points): from 22 s (bands at 277 k-points) to 37 s (bands at 774 k-points) on 16 vCPUs (AMD EPYC), summing to 2.3 min.", "BoltzTraP2, band interpolation and Boltzmann transport, 3 runs (10 atoms, 7 bands): from 2 s (115 irreducible k-points) to 4 s (774 irreducible k-points) on 4 vCPUs (AMD EPYC), summing to 9 s.", "Together these used 38 vCPU-minutes."]}}